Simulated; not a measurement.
{"formula": "Na2B12H12", "space_group": "P2_1/c", "property": "phonon spectrum", "method": {"name": "harmonic phonons by finite displacements in r²SCAN", "program": "The DFT code for the forces and phonopy 4.13 for the interpolation, with our own scripts for the force constants and sums", "known_error": "In our tests of r²SCAN on insulators without moments, the highest optical frequency at Γ, without any longitudinal shift, was typically 1.3% from the measured one (91 crystals) and the entropy at 298 K 1.2% (62), with nine in ten within about 6 and 4%, but one soft polar mode was 30% too low."}, "notes": ["The force constants are from frozen waves at 8 distinct wavevectors, on a superlattice that is at least 13 Å across.", "The LO–TO splitting is from Born charges and ε∞ found by perturbation theory with r²SCAN.", "The sums over the modes are given whether or not the crystal survives to each temperature, and leave out anharmonicity and thermal expansion.", "An instability between the calculated wavevectors could be missed, as could a weak one to a uniform strain.", "The Debye temperature is that of a Debye spectrum with the same mean frequency, and can lie far from the usual one, which rests on the sound waves.", "The dispersion's lines are in the reciprocal axes of the conventional cell, and run from Γ up to the wave that doubles the primitive cell. A point with * is interpolated, which is least sure for the lowest branches, and can make a real mode imaginary. At ζ = 0 the longitudinal modes have their shift for that direction. Only the lowest and the highest modes are listed, and … stands for the rest.", "Wavevectors q are in the reciprocal axes of the conventional cell.", "The remaining notes are on the crystal's structure and ground state.", "The gap in r²SCAN is typically 20 to 30% too narrow, by our tests."], "caution": "Some of these results are doubtful; see the notes after them.", "values": {"has_imaginary_modes": null, "highest_frequency_cm-1": 2602, "optical_frequencies_at_gamma_cm-1": [35, 56, 70, 80, 88, 92, 102, 106, 110, 119, 122, 134, 139, 145, 150, 158, 160, 161, 167, 180, 186, 546, 546, 548, 550, 552, 552, 559, 559, 563, 563, 588, 590, 591, 591, 594, 595, 601, 601, 603, 604, 681, 684, 692, 693, 694, 697, 701, 702, 717, 721, 726, 730, 744, 746, 760, 761, 763, 766, 767, 769, 769, 773, 773, 775, 775, 776, 777, 779, 781, 784, 784, 785, 796, 797, 800, 801, 806, 810, 820, 820, 879, 881, 892, 893, 897, 897, 922, 922, 935, 936, 940, 942, 944, 947, 951, 953, 955, 957, 959, 963, 963, 964, 968, 971, 972, 972, 984, 985, 990, 992, 1008, 1008, 1016, 1016, 1020, 1020, 1023, 1024, 1032, 1032, 1038, 1038, 1083, 1084, 1104, 1106, 1121, 1121, 2542, 2542, 2548, 2548, 2551, 2551, 2553, 2558, 2562, 2562, 2565, 2568, 2571, 2572, 2574, 2576, 2578, 2578, 2579, 2580, 2582, 2591, 2600, 2602], "frequencies_at_zone_boundary_cm-1": {"q = (0, 1/2, 0)": [34, 34, 36, 36, 70, 70, 76, 76, 94, 94, 105, 105, 115, 115, 136, 136, 147, 147, 164, 164, 172, 172, 191, 191, 546, 546, 550, 550, 551, 551, 559, 559, 563, 563, 589, 589, 591, 591, 594, 594, 601, 601, 604, 604, 683, 683, 693, 693, 695, 695, 702, 702, 719, 719, 728, 728, 745, 745, 762, 762, 763, 763, 767, 767, 771, 771, 775, 775, 776, 776, 777, 777, 783, 783, 784, 784, 797, 797, 800, 800, 808, 808, 820, 820, 880, 880, 892, 892, 897, 897, 922, 922, 936, 936, 942, 942, 944, 944, 952, 952, 956, 956, 961, 961, 963, 963, 969, 969, 972, 972, 985, 985, 991, 991, 1008, 1008, 1016, 1016, 1020, 1020, 1023, 1023, 1032, 1032, 1038, 1038, 1084, 1084, 1106, 1106, 1121, 1121, 2542, 2542, 2548, 2548, 2551, 2551, 2557, 2557, 2564, 2564, 2567, 2567, 2572, 2572, 2574, 2574, 2579, 2579, 2580, 2580, 2590, 2590, 2601, 2601], "q = (1/2, 1/2, 1/2)": [38, 38, 56, 56, 57, 57, 72, 72, 102, 102, 114, 114, 115, 115, 132, 132, 156, 156, 159, 159, 165, 165, 180, 180, 545, 545, 550, 550, 551, 551, 559, 559, 565, 565, 589, 589, 591, 591, 595, 595, 600, 600, 604, 604, 683, 683, 692, 692, 695, 695, 702, 702, 721, 721, 726, 726, 746, 746, 762, 762, 762, 762, 769, 769, 772, 772, 773, 773, 776, 776, 778, 778, 783, 783, 784, 784, 796, 796, 801, 801, 808, 808, 819, 819, 880, 880, 892, 892, 898, 898, 923, 923, 935, 935, 942, 942, 944, 944, 952, 952, 956, 956, 961, 961, 964, 964, 970, 970, 972, 972, 984, 984, 991, 991, 1007, 1007, 1016, 1016, 1020, 1020, 1023, 1023, 1034, 1034, 1034, 1034, 1085, 1085, 1105, 1105, 1122, 1122, 2542, 2542, 2550, 2550, 2551, 2551, 2552, 2552, 2564, 2564, 2564, 2564, 2572, 2572, 2574, 2574, 2579, 2579, 2584, 2584, 2592, 2592, 2600, 2600], "q = (1/2, 0, 1/2)": [39, 39, 51, 51, 62, 62, 87, 87, 96, 96, 104, 104, 123, 123, 128, 128, 149, 149, 161, 161, 173, 173, 178, 178, 546, 546, 550, 550, 551, 551, 559, 559, 564, 564, 590, 590, 591, 591, 595, 595, 600, 600, 604, 604, 683, 683, 693, 693, 695, 695, 702, 702, 721, 721, 727, 727, 746, 746, 761, 761, 763, 763, 769, 769, 771, 771, 773, 773, 777, 777, 778, 778, 783, 783, 784, 784, 796, 796, 801, 801, 808, 808, 818, 818, 880, 880, 892, 892, 898, 898, 923, 923, 935, 935, 943, 943, 943, 943, 952, 952, 957, 957, 961, 961, 964, 964, 970, 970, 972, 972, 984, 984, 991, 991, 1007, 1007, 1016, 1016, 1020, 1020, 1023, 1023, 1034, 1034, 1034, 1034, 1085, 1085, 1105, 1105, 1123, 1123, 2542, 2542, 2550, 2550, 2551, 2551, 2552, 2552, 2562, 2562, 2565, 2565, 2572, 2572, 2574, 2574, 2577, 2577, 2586, 2586, 2592, 2592, 2600, 2600], "q = (1/2, 0, 0)": [41, 47, 50, 59, 71, 81, 83, 90, 92, 100, 100, 105, 117, 120, 123, 142, 143, 144, 162, 167, 167, 168, 169, 187, 545, 547, 549, 551, 554, 555, 557, 560, 566, 566, 588, 590, 591, 592, 594, 594, 599, 600, 603, 604, 682, 684, 689, 690, 694, 696, 700, 702, 718, 723, 728, 730, 748, 752, 760, 760, 762, 762, 768, 769, 769, 771, 772, 773, 775, 775, 780, 780, 781, 783, 784, 785, 794, 795, 801, 801, 805, 808, 818, 820, 878, 881, 892, 892, 899, 899, 922, 922, 935, 935, 941, 941, 945, 946, 953, 954, 954, 956, 960, 961, 962, 962, 967, 967, 974, 975, 984, 984, 991, 991, 1007, 1008, 1015, 1017, 1018, 1019, 1023, 1023, 1034, 1034, 1035, 1035, 1086, 1087, 1106, 1107, 1122, 1123, 2542, 2544, 2547, 2549, 2549, 2550, 2552, 2553, 2562, 2564, 2568, 2570, 2570, 2574, 2574, 2575, 2580, 2581, 2581, 2585, 2589, 2592, 2599, 2599], "q = (1/2, 1/2, 0)": [44, 44, 60, 60, 79, 79, 82, 82, 92, 92, 106, 106, 119, 119, 131, 131, 143, 143, 158, 158, 174, 174, 177, 177, 546, 546, 550, 550, 554, 554, 559, 559, 566, 566, 590, 590, 591, 591, 594, 594, 600, 600, 604, 604, 683, 683, 689, 689, 695, 695, 701, 701, 721, 721, 730, 730, 750, 750, 761, 761, 761, 761, 768, 768, 772, 772, 773, 773, 773, 773, 779, 779, 782, 782, 785, 785, 795, 795, 801, 801, 807, 807, 820, 820, 880, 880, 892, 892, 899, 899, 922, 922, 935, 935, 942, 942, 944, 944, 954, 954, 955, 955, 961, 961, 962, 962, 967, 967, 974, 974, 984, 984, 991, 991, 1008, 1008, 1016, 1016, 1019, 1019, 1023, 1023, 1034, 1034, 1035, 1035, 1087, 1087, 1106, 1106, 1123, 1123, 2543, 2543, 2548, 2548, 2551, 2551, 2552, 2552, 2565, 2565, 2566, 2566, 2571, 2571, 2575, 2575, 2580, 2580, 2585, 2585, 2590, 2590, 2599, 2599], "q = (0, 0, 1/2)": [48, 48, 66, 66, 68, 68, 73, 73, 92, 92, 106, 106, 120, 120, 138, 138, 141, 141, 159, 159, 173, 173, 182, 182, 546, 546, 549, 549, 555, 555, 559, 559, 565, 565, 589, 589, 592, 592, 594, 594, 601, 601, 603, 603, 683, 683, 689, 689, 696, 696, 701, 701, 720, 720, 731, 731, 748, 748, 760, 760, 763, 763, 768, 768, 770, 770, 772, 772, 775, 775, 779, 779, 782, 782, 786, 786, 795, 795, 800, 800, 807, 807, 821, 821, 880, 880, 893, 893, 898, 898, 921, 921, 936, 936, 942, 942, 944, 944, 954, 954, 955, 955, 961, 961, 962, 962, 967, 967, 974, 974, 984, 984, 991, 991, 1008, 1008, 1016, 1016, 1019, 1019, 1024, 1024, 1033, 1033, 1038, 1038, 1086, 1086, 1106, 1106, 1121, 1121, 2543, 2543, 2549, 2549, 2550, 2550, 2553, 2553, 2564, 2564, 2570, 2570, 2573, 2573, 2576, 2576, 2578, 2578, 2580, 2580, 2588, 2588, 2601, 2601], "q = (0, 1/2, 1/2)": [50, 50, 53, 53, 71, 71, 79, 79, 91, 91, 109, 109, 115, 115, 136, 136, 144, 144, 167, 167, 169, 169, 180, 180, 546, 546, 549, 549, 555, 555, 559, 559, 565, 565, 589, 589, 591, 591, 594, 594, 601, 601, 603, 603, 682, 682, 689, 689, 697, 697, 701, 701, 720, 720, 731, 731, 748, 748, 761, 761, 763, 763, 767, 767, 770, 770, 773, 773, 773, 773, 779, 779, 782, 782, 786, 786, 795, 795, 800, 800, 807, 807, 821, 821, 879, 879, 893, 893, 898, 898, 921, 921, 936, 936, 942, 942, 945, 945, 954, 954, 954, 954, 961, 961, 962, 962, 967, 967, 975, 975, 984, 984, 991, 991, 1008, 1008, 1016, 1016, 1019, 1019, 1024, 1024, 1033, 1033, 1038, 1038, 1086, 1086, 1106, 1106, 1121, 1121, 2543, 2543, 2548, 2548, 2552, 2552, 2552, 2552, 2566, 2566, 2569, 2569, 2573, 2573, 2575, 2575, 2578, 2578, 2579, 2579, 2589, 2589, 2601, 2601]}, "dispersion_cm-1": {"(ζ, 0, 0)": {"ζ = 0": [0, 0, 0, 35, 56, 70, 80, 88, 92, 102, 106, 110, 119, 122, 134, 139, 145, "…", 2582, 2588, 2592, 2600, 2602], "ζ = 1/4*": [32, 35, 51, 63, 65, 73, 80, 90, 91, 99, 100, 111, 113, 124, 126, "…", 2587, 2588, 2590, 2600, 2601], "ζ = 1/2": [41, 47, 50, 59, 71, 81, 83, 90, 92, 100, 100, 105, 117, 120, 123, "…", 2585, 2589, 2591, 2599, 2599]}, "(0, ζ, 0)": {"ζ = 0": [0, 0, 0, 35, 56, 70, 80, 88, 92, 102, 106, 109, 119, 122, 134, 139, 145, "…", 2580, 2590, 2591, 2600, 2602], "ζ = 1/4*": [18, 20, 37, 38, 49, 70, 86, 88, 88, 100, 101, 110, 115, 120, 134, 138, "…", 2580, 2590, 2591, 2601, 2602], "ζ = 1/2": [34, 34, 36, 36, 70, 70, 77, 77, 94, 94, 105, 105, 115, 115, 136, 136, 147, 147, 164, 164, 172, 172, 191, 191, 546, 546, 550, 550, 551, 551, "…", 2574, 2574, 2579, 2579, 2579, 2579, 2590, 2590, 2601, 2601]}, "(0, 0, ζ)": {"ζ = 0": [0, 0, 0, 35, 56, 70, 80, 88, 102, 102, 106, 110, 119, 122, 134, 139, 147, 150, "…", 2580, 2582, 2593, 2600, 2602], "ζ = 1/4*": [25, 30, 50, 63, 66, 74, 79, 87, 91, 92, 95, 115, 117, 126, 130, "…", 2580, 2580, 2584, 2591, 2600, 2602], "ζ = 1/2": [48, 48, 66, 66, 68, 68, 73, 73, 92, 92, 106, 106, 120, 120, 138, 138, 141, 141, 159, 159, 173, 173, 182, 182, 546, 546, 549, 549, 555, 555, "…", 2576, 2576, 2578, 2578, 2580, 2580, 2588, 2588, 2601, 2601]}}, "density_of_states": {"bin_width_cm-1": 200, "percent_of_modes": [15, 0, 11, 24, 23, 12, 0, 0, 0, 0, 0, 0, 15, 1]}, "mean_frequency_cm-1": 983, "mean_frequency_by_element_cm-1": {"Na": 126, "B": 722, "H": 1387}, "debye_temperature_of_the_mean_frequency_K": 1886, "widest_gap_cm-1": 1419, "branch_groups": [{"branches": 24, "range_cm-1": [0, 198], "kinetic_energy_percent": {"Na": 50, "B": 43}}, {"branches": 10, "range_cm-1": [545, 566], "kinetic_energy_percent": {"B": 87, "H": 13}}, {"branches": 10, "range_cm-1": [588, 604], "kinetic_energy_percent": {"B": 90, "H": 10}}, {"branches": 8, "range_cm-1": [681, 702], "kinetic_energy_percent": {"B": 72, "H": 28}}, {"branches": 4, "range_cm-1": [717, 731], "kinetic_energy_percent": {"B": 53, "H": 47}}, {"branches": 2, "range_cm-1": [744, 752], "kinetic_energy_percent": {"B": 58, "H": 42}}, {"branches": 18, "range_cm-1": [759, 786], "kinetic_energy_percent": {"B": 64, "H": 36}}, {"branches": 6, "range_cm-1": [794, 810], "kinetic_energy_percent": {"B": 56, "H": 44}}, {"branches": 2, "range_cm-1": [818, 821], "kinetic_energy_percent": {"B": 51, "H": 49}}, {"branches": 2, "range_cm-1": [878, 881], "kinetic_energy_percent": {"B": 59, "H": 41}}, {"branches": 4, "range_cm-1": [892, 899], "kinetic_energy_percent": {"B": 51, "H": 49}}, {"branches": 2, "range_cm-1": [921, 923], "kinetic_energy_percent": {"H": 66, "B": 34}}, {"branches": 18, "range_cm-1": [935, 975], "kinetic_energy_percent": {"H": 63, "B": 37}}, {"branches": 4, "range_cm-1": [984, 992], "kinetic_energy_percent": {"H": 59, "B": 41}}, {"branches": 2, "range_cm-1": [1007, 1008], "kinetic_energy_percent": {"H": 64, "B": 36}}, {"branches": 6, "range_cm-1": [1015, 1024], "kinetic_energy_percent": {"H": 80, "B": 20}}, {"branches": 4, "range_cm-1": [1032, 1038], "kinetic_energy_percent": {"H": 85, "B": 15}}, {"branches": 2, "range_cm-1": [1083, 1087], "kinetic_energy_percent": {"H": 57, "B": 43}}, {"branches": 2, "range_cm-1": [1104, 1107], "kinetic_energy_percent": {"H": 62, "B": 38}}, {"branches": 2, "range_cm-1": [1121, 1123], "kinetic_energy_percent": {"H": 62, "B": 38}}, {"branches": 24, "range_cm-1": [2542, 2602], "kinetic_energy_percent": {"H": 91}}], "zero_point_energy_meV_per_atom": 182.8, "vibrational_free_energy_meV_per_atom": {"50 K": 183, "100 K": 182, "200 K": 177, "298 K": 170, "600 K": 128, "1000 K": 34}, "vibrational_entropy_J_per_K_mol_atoms": {"50 K": 1.1, "100 K": 2.8, "200 K": 5.6, "298 K": 8.6, "600 K": 17.8, "1000 K": 27.4}, "isochoric_heat_capacity_J_per_K_mol_atoms": {"50 K": 1.8, "100 K": 3.1, "200 K": 5.7, "298 K": 9.4, "600 K": 16.7, "1000 K": 20.5}, "isochoric_specific_heat_at_298_K_J_per_g_K": 1.3, "mean_on_site_force_constant_N_per_m": {"Na": 26, "B": 446, "H": 152}, "rms_displacement_along_one_axis_at_298_K_Å": null, "rms_displacement_along_one_axis_at_0_K_Å": null, "rms_displacement_by_axis_at_298_K_Å": null}, "structure": {"cell": {"a": 7.05, "b": 10.478, "c": 9.389, "beta": 132.5}, "sites": [["Na", "4e", 0.1167, 0.1852, 0.4761], ["B", "4e", 0.2098, 0.0278, 0.7799], ["B", "4e", 0.2716, 0.0604, 0.9928], ["B", "4e", 0.2606, 0.6001, 0.4265], ["B", "4e", 0.4196, 0.1546, 0.933], ["B", "4e", 0.4005, 0.6051, 0.3249], ["B", "4e", 0.5012, 0.5515, 0.6712], ["H", "4e", 0.0008, 0.0478, 0.6244], ["H", "4e", 0.1071, 0.0993, 0.9871], ["H", "4e", 0.0906, 0.671, 0.3737], ["H", "4e", 0.3649, 0.2357, 0.3852], ["H", "4e", 0.3319, 0.6793, 0.2011], ["H", "4e", 0.4959, 0.5861, 0.79]], "relaxed_in": "r²SCAN", "starting_structure": "a measured one from the Crystallography Open Database"}, "ground_state": {"method": "r²SCAN", "program": "dft", "energy_above_hull_meV_per_atom": 0, "magnetic_order": "none"}, "notes_on_the_results": {"notes": ["The optical frequencies at Γ are without the shift of the longitudinal modes, which takes none above the highest.", "The zone's boundary is listed only where a wave doubles the cell. The softest mode there has 62% of its kinetic energy on B and 32% on Na.", "A mode at Γ or on the zone's boundary is too soft, beside the calculation's noise, to be sure of its frequency or that it's real, so the displacements are unsettled and may be far off, and the sums at 50 to 200 K are less sure than the rest.", "The remaining notes are on the crystal's structure and ground state.", "Learned potentials relaxed some other structures of this formula and put them higher, and DFT didn't calculate them, so one may still be lower."]}, "run_times": {"this_property": ["r²SCAN single point, 353 runs: from 10 s (52 atoms, 32 k-points) to 27 s (104 atoms, 16 k-points) on 16 vCPUs (AMD EPYC), summing to 1.8 h.", "r²SCAN DFPT permittivity and Born charges with their ground state (52 atoms, 24 k-points, further k-points of its own for the field's response): 20 s on 16 vCPUs (AMD EPYC).", "phonopy, phonon spectrum and thermal properties from given force constants (52 atoms): 21 s on 4 vCPUs (AMD EPYC).", "phonopy, phonon density of states from given force constants (52 atoms): 7 s on 4 vCPUs (AMD EPYC).", "phonopy, phonon dispersion from given force constants (52 atoms): 3 s on 4 vCPUs (AMD EPYC).", "Together these used 29 vCPU-hours."]}}